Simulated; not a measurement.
{"formula": "CsCoScTe3", "space_group": "Cmcm", "property": "relaxed structure and formation energy", "method": {"name": "r²SCAN+rVV10", "program": "dft"}, "notes": ["A learned potential took the relaxation's first steps, and DFT finished it. No distortion of lower symmetry was looked for, except any that an order of spins or orbitals brings, so the crystal may be unstable against one.", "The values with spin–orbit coupling rest on a further run, with no atom moved and the spins started along c. All the others leave it out.", "The hull is built from a list of measured and predicted phases of these elements, in the same method. Most of those were relaxed by a learned potential and then loosely by DFT, which in a few left the potential's cell as it was.", "In our tests the cohesive energies of 22 transition metals missed by 0.4 eV per atom on average, and a compound carries its elements' errors in proportion.", "A label such as Te1 counts that element's sites, in the structure's order.", "Our list of phases has no other structure of this formula, so none was compared.", "Its gap is called direct or indirect in the zone of the magnetic cell, which is twice as large as the crystal's primitive cell and folds its bands.", "r²SCAN's large moments can open a gap in a chalcogenide or pnictide of Fe, Co or Ni that is really a metal, as FeSe is, though a real gap may also be over twice as wide.", "r²SCAN+rVV10 can choose the wrong magnetic order, or give one to a crystal that really has none.", "r²SCAN puts the magnetic metals Cr, Fe and Co too low in energy beside many of their compounds, so this crystal's energy above the hull may be too high."], "structure": {"cell": {"a": 4.201, "b": 16.836, "c": 11.101}, "sites": [["Cs", "4c", 0, 0.2556, 0.25], ["Co", "4c", 0, 0.5354, 0.25], ["Sc", "4a", 0, 0, 0], ["Te", "4c", 0, 0.9435, 0.25], ["Te", "8f", 0, 0.3831, 0.5539]], "relaxed_in": "r²SCAN+rVV10", "before_relaxation": {"source": "a calculated one from the Alexandria database", "space_group": "Cmcm", "cell": {"a": 4.139, "b": 17.557, "c": 10.994}, "sites": [["Cs", "4c", 0, 0.2547, 0.25], ["Co", "4c", 0, 0.5298, 0.25], ["Sc", "4a", 0, 0, 0], ["Te", "4c", 0, 0.9418, 0.25], ["Te", "8f", 0, 0.3872, 0.5589]]}}, "values": {"formation_energy_eV_per_atom": -1.011, "energy_above_hull_meV_per_atom": 27, "cohesive_energy_eV_per_atom": 3.93, "band_gap_eV": 0.62, "gap_is_direct": false, "least_direct_gap_eV": 0.64, "density_g_per_cm3": 5.24, "volume_Å3_per_atom": 32.72, "magnetic_order": "antiferromagnetic", "kind_of_order_is_decided_in_this_method": true, "net_moment_μB_per_formula_unit": 0.0, "formation_energy_with_spin_orbit_eV_per_atom": -1.005, "band_gap_with_spin_orbit_eV": 0.6, "dimensions_of_bonding": 3, "is_polar": false, "nearest_neighbours_Å": {"Co–Te": 2.57, "Sc–Te": 2.93, "Cs–Te": 3.8}, "neighbours": {"Cs": "8 Te (2 at 3.80, 4 at 3.82 and 2 at 4.00 Å)", "Co": "4 Te (2 at 2.57 and 2 at 2.61 Å) [CoTe₄ tetrahedron, angles 107 to 116°]", "Sc": "6 Te (2 at 2.93 and 4 at 2.94 Å) [ScTe₆ octahedron]", "Te1": "2 Co at 2.61 Å (107° apart), 2 Sc at 2.93 Å and 2 Cs at 3.80 Å", "Te2": "1 Co at 2.57 Å, 2 Sc at 2.94 Å and 3 Cs (2 at 3.82 and 1 at 4.00 Å)"}, "shortest_distances_of_other_pairs_Å": {"Co–Sc": 3.53}, "lowest_mixture_of_other_formulas": [{"formula": "CsScTe2", "space_group": "P6_3/mmc", "share_of_atoms": 0.667, "formation_energy_eV_per_atom": -1.485, "structure_is_from": "Alexandria"}, {"formula": "CoTe2", "space_group": "Pnnm", "share_of_atoms": 0.25, "formation_energy_eV_per_atom": -0.192, "structure_is_from": "the Materials Project"}, {"formula": "Co", "share_of_atoms": 0.083}], "energy_above_that_mixture_meV_per_atom": 27}, "notes_on_the_results": {"notes": ["Through its 4 Te, Co shares edges with 4 Sc, and corners with 2 Co (Co–Te–Co 107°). Through its 6 Te, Sc shares edges with 4 Co and 2 Sc, and corners with 2 Sc (Sc–Te–Sc 142°). That count leaves out Cs.", "The formation energy is relative to bcc Cs, ferromagnetic fcc Co (lower in r²SCAN+rVV10 than its usual form), hcp Sc (ferromagnetic in r²SCAN+rVV10, unlike the real metal; the moments lower that metal by about 40 meV per Sc atom) and trigonal Te."], "on_the_method": {"known_error": "On compounds with a large volume per atom in our tests, it missed measured formation enthalpies by 0.06 eV per atom and volumes by 1.7% on average. Its competing phases and elements may have used any of our builds. Put on one zero, their energies agreed within 0.13 meV per atom in nine of ten, but about one magnetic run in fifty ended in another state."}}, "run_times": {"relaxation_and_ground_state": ["The learned potential PET-OMat, first guess at the structure, which DFT may not use (12 atoms): 15 s on 4 vCPUs (Intel Xeon).", "r²SCAN+rVV10 single point, 2 runs (12 atoms): 19 s (120 k-points, light settings) and 37 s (48 k-points, spin-polarised) on 4 vCPUs (Intel Xeon).", "r²SCAN+rVV10 single point, 14 runs (spin-polarised): from 12 s (12 atoms, 120 k-points, light settings) to 98 s (24 atoms, 90 k-points, light settings) on 16 vCPUs, summing to 8.1 min.", "r²SCAN+rVV10 relaxation, 2 runs (spin-polarised): 24 s (12 atoms, 120 k-points, 6 steps) and 62 s (24 atoms, 24 k-points, 4 steps) on 16 vCPUs (Intel Xeon).", "r²SCAN+rVV10 single point with band energies, 4 runs (24 atoms, spin-polarised): from 52 s (16 k-points, bands at 14 k-points) to 2.5 min (60 k-points, bands at 88 k-points) on 16 vCPUs (Intel Xeon), summing to 7.4 min.", "r²SCAN+rVV10+SOC single point with band energies (24 atoms, 16 k-points, bands at 14 k-points): 1.9 min on 16 vCPUs (Intel Xeon).", "Together these used 5.1 vCPU-hours."]}}